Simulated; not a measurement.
{"formula": "In4Te3", "space_group": "Pnnm", "property": "infrared spectrum", "method": {"name": "r²SCAN+rVV10, from the harmonic vibrations at Γ and the Born charges, with the response to a field in r²SCAN", "program": "dft", "known_error": "In our tests of r²SCAN on 200 measured infrared and Raman lines of 41 crystals, half of the frequencies were within 1.6% and nine in ten within 7%, soft ones worst, but no intensity was compared with a measurement."}, "notes": ["By symmetry, the optical modes are 14Ag + 14B1g + 7B2g + 7B3g, seen in Raman spectra alone; 6B1u + 13B2u + 13B3u, seen in infrared spectra alone; and 7Au, seen in neither.", "Only a few kinds of bond are examined in naming a mode's motion, so it may also stretch others.", "The lines are at their harmonic, transverse frequencies. Stability away from Γ wasn't calculated. Intensities are areas, averaged over directions and for a mole of the formula as it's written. A relative one has the largest as 100, and is null where symmetry forbids the line. Brackets give the direction of the field that is absorbed. Only the main shares of the kinetic energy are given.", "The values leave out spin–orbit coupling."], "caution": "Some of these results are doubtful; see the notes after them.", "values": {"infrared_active_lines": 32, "strongest_line_cm-1": 102, "its_intensity_km_per_mol": 200, "total_intensity_km_per_mol": 1519, "highest_polar_longitudinal_frequency_cm-1": 205, "lines": [{"frequency_cm-1": 24, "symmetry": "Ag", "relative_intensity": null, "raman_active": true, "kinetic_energy": "In 57%, Te 43%"}, {"frequency_cm-1": 26, "symmetry": "B3g", "relative_intensity": null, "raman_active": true, "kinetic_energy": "In 77%, Te 23%"}, {"frequency_cm-1": 28, "symmetry": "Au", "relative_intensity": null, "raman_active": false, "kinetic_energy": "In 78%, Te 22%"}, {"frequency_cm-1": 29, "symmetry": "B2g", "relative_intensity": null, "raman_active": true, "kinetic_energy": "In 83%, Te 17%"}, {"frequency_cm-1": 30, "symmetry": "B3u (∥ a)", "relative_intensity": 0, "raman_active": false, "kinetic_energy": "In 74%, Te 26%"}, {"frequency_cm-1": 32, "symmetry": "Ag", "relative_intensity": null, "raman_active": true, "kinetic_energy": "In 66%, Te 34%"}, {"frequency_cm-1": 33, "symmetry": "B2u (∥ b)", "relative_intensity": 3, "raman_active": false, "kinetic_energy": "In 67%, Te 33%"}, {"frequency_cm-1": 34, "symmetry": "B1g", "relative_intensity": null, "raman_active": true, "kinetic_energy": "In 71%, Te 29%"}, {"frequency_cm-1": 37, "symmetry": "Au", "relative_intensity": null, "raman_active": false, "kinetic_energy": "In 58%, Te 42%"}, {"frequency_cm-1": 38, "symmetry": "B3g", "relative_intensity": null, "raman_active": true, "kinetic_energy": "In 61%, Te 39%"}, {"frequency_cm-1": 39, "symmetry": "B2u (∥ b)", "relative_intensity": 21, "raman_active": false, "kinetic_energy": "In 68%, Te 32%"}, {"frequency_cm-1": 39, "symmetry": "Ag", "relative_intensity": null, "raman_active": true, "kinetic_energy": "In 69%, Te 31%"}, {"frequency_cm-1": 39, "symmetry": "B1g", "relative_intensity": null, "raman_active": true, "kinetic_energy": "In 56%, Te 44%"}, {"frequency_cm-1": 39, "symmetry": "B1u (∥ c)", "relative_intensity": 9, "raman_active": false, "kinetic_energy": "In 76%, Te 24%"}, {"frequency_cm-1": 40, "symmetry": "B3u (∥ a)", "relative_intensity": 3, "raman_active": false, "kinetic_energy": "In 57%, Te 43%"}, {"frequency_cm-1": 40, "symmetry": "B2g", "relative_intensity": null, "raman_active": true, "kinetic_energy": "In 60%, Te 40%"}, {"frequency_cm-1": 44, "symmetry": "B2u (∥ b)", "relative_intensity": 0, "raman_active": false, "kinetic_energy": "In 57%, Te 43%"}, {"frequency_cm-1": 44, "symmetry": "Au", "relative_intensity": null, "raman_active": false, "kinetic_energy": "In 62%, Te 38%"}, {"frequency_cm-1": 44, "symmetry": "Ag", "relative_intensity": null, "raman_active": true, "kinetic_energy": "In 57%, Te 43%"}, {"frequency_cm-1": 45, "symmetry": "B1u (∥ c)", "relative_intensity": 5, "raman_active": false, "kinetic_energy": "In 66%, Te 34%"}, {"frequency_cm-1": 45, "symmetry": "B2g", "relative_intensity": null, "raman_active": true, "kinetic_energy": "In 58%, Te 42%"}, {"frequency_cm-1": 47, "symmetry": "B1g", "relative_intensity": null, "raman_active": true, "kinetic_energy": "In 60%, Te 40%"}, {"frequency_cm-1": 49, "symmetry": "B3g", "relative_intensity": null, "raman_active": true, "kinetic_energy": "In 91%"}, {"frequency_cm-1": 50, "symmetry": "B3g", "relative_intensity": null, "raman_active": true, "kinetic_energy": "In 59%, Te 41%"}, {"frequency_cm-1": 50, "symmetry": "B3u (∥ a)", "relative_intensity": 0, "raman_active": false, "kinetic_energy": "In 70%, Te 30%"}, {"frequency_cm-1": 50, "symmetry": "B2g", "relative_intensity": null, "raman_active": true, "kinetic_energy": "In 91%"}, {"frequency_cm-1": 50, "symmetry": "B1u (∥ c)", "relative_intensity": 9, "raman_active": false, "kinetic_energy": "In 88%"}, {"frequency_cm-1": 52, "symmetry": "B1g", "relative_intensity": null, "raman_active": true, "kinetic_energy": "In 70%, Te 30%"}, {"frequency_cm-1": 52, "symmetry": "Au", "relative_intensity": null, "raman_active": false, "kinetic_energy": "In 89%"}, {"frequency_cm-1": 55, "symmetry": "B1g", "relative_intensity": null, "raman_active": true, "kinetic_energy": "Te 58%, In 42%"}, {"frequency_cm-1": 55, "symmetry": "B3u (∥ a)", "relative_intensity": 5, "raman_active": false, "kinetic_energy": "Te 54%, In 46%"}, {"frequency_cm-1": 57, "symmetry": "Ag", "relative_intensity": null, "raman_active": true, "kinetic_energy": "Te 53%, In 47%"}, {"frequency_cm-1": 61, "symmetry": "B3u (∥ a)", "relative_intensity": 8, "raman_active": false, "kinetic_energy": "In 61%, Te 39%"}, {"frequency_cm-1": 63, "symmetry": "B2u (∥ b)", "relative_intensity": 2, "raman_active": false, "kinetic_energy": "In 65%, Te 35%"}, {"frequency_cm-1": 73, "symmetry": "Ag", "relative_intensity": null, "raman_active": true, "kinetic_energy": "In 55%, Te 45%"}, {"frequency_cm-1": 79, "symmetry": "B1g", "relative_intensity": null, "raman_active": true, "kinetic_energy": "Te 51%, In 49%"}, {"frequency_cm-1": 79, "symmetry": "B2u (∥ b)", "relative_intensity": 55, "raman_active": false, "kinetic_energy": "In 51%, Te 49%", "motion": "stretches In–Te"}, {"frequency_cm-1": 82, "symmetry": "B2u (∥ b)", "relative_intensity": 2, "raman_active": false, "kinetic_energy": "Te 60%, In 40%", "motion": "stretches In–Te"}, {"frequency_cm-1": 83, "symmetry": "B3u (∥ a)", "relative_intensity": 92, "raman_active": false, "kinetic_energy": "Te 59%, In 41%", "motion": "stretches In–Te"}, {"frequency_cm-1": 84, "symmetry": "Ag", "relative_intensity": null, "raman_active": true, "kinetic_energy": "Te 75%, In 25%"}, {"frequency_cm-1": 91, "symmetry": "B3u (∥ a)", "relative_intensity": 7, "raman_active": false, "kinetic_energy": "Te 69%, In 31%", "motion": "stretches In–Te"}, {"frequency_cm-1": 91, "symmetry": "B1g", "relative_intensity": null, "raman_active": true, "kinetic_energy": "In 71%, Te 29%"}, {"frequency_cm-1": 93, "symmetry": "B2u (∥ b)", "relative_intensity": 10, "raman_active": false, "kinetic_energy": "Te 70%, In 30%"}, {"frequency_cm-1": 96, "symmetry": "Ag", "relative_intensity": null, "raman_active": true, "kinetic_energy": "Te 57%, In 43%", "motion": "stretches In–Te"}, {"frequency_cm-1": 96, "symmetry": "B1g", "relative_intensity": null, "raman_active": true, "kinetic_energy": "Te 54%, In 46%", "motion": "stretches In–Te"}, {"frequency_cm-1": 99, "symmetry": "B2g", "relative_intensity": null, "raman_active": true, "kinetic_energy": "Te 77%, In 23%", "motion": "stretches In–Te"}, {"frequency_cm-1": 100, "symmetry": "B3g", "relative_intensity": null, "raman_active": true, "kinetic_energy": "Te 75%, In 25%", "motion": "stretches In–Te"}, {"frequency_cm-1": 101, "symmetry": "B1g", "relative_intensity": null, "raman_active": true, "kinetic_energy": "Te 79%, In 21%", "motion": "stretches In–Te"}, {"frequency_cm-1": 102, "symmetry": "B1u (∥ c)", "relative_intensity": 100, "raman_active": false, "kinetic_energy": "Te 73%, In 27%", "motion": "stretches In–Te"}, {"frequency_cm-1": 102, "symmetry": "Au", "relative_intensity": null, "raman_active": false, "kinetic_energy": "Te 75%, In 25%", "motion": "stretches In–Te"}, {"frequency_cm-1": 106, "symmetry": "B2u (∥ b)", "relative_intensity": 21, "raman_active": false, "kinetic_energy": "In 56%, Te 44%", "motion": "stretches In–Te"}, {"frequency_cm-1": 111, "symmetry": "B2u (∥ b)", "relative_intensity": 35, "raman_active": false, "kinetic_energy": "Te 68%, In 32%"}, {"frequency_cm-1": 112, "symmetry": "B3u (∥ a)", "relative_intensity": 2, "raman_active": false, "kinetic_energy": "Te 61%, In 39%"}, {"frequency_cm-1": 112, "symmetry": "Ag", "relative_intensity": null, "raman_active": true, "kinetic_energy": "In 58%, Te 42%", "motion": "stretches In–Te"}, {"frequency_cm-1": 114, "symmetry": "B3u (∥ a)", "relative_intensity": 38, "raman_active": false, "kinetic_energy": "Te 63%, In 37%", "motion": "stretches In–Te"}, {"frequency_cm-1": 116, "symmetry": "Ag", "relative_intensity": null, "raman_active": true, "kinetic_energy": "Te 71%, In 29%", "motion": "stretches In–Te"}, {"frequency_cm-1": 118, "symmetry": "B1g", "relative_intensity": null, "raman_active": true, "kinetic_energy": "Te 67%, In 33%", "motion": "stretches In–Te"}, {"frequency_cm-1": 125, "symmetry": "B1u (∥ c)", "relative_intensity": 99, "raman_active": false, "kinetic_energy": "Te 56%, In 44%", "motion": "stretches In–Te"}, {"frequency_cm-1": 125, "symmetry": "Au", "relative_intensity": null, "raman_active": false, "kinetic_energy": "Te 57%, In 43%", "motion": "stretches In–Te"}, {"frequency_cm-1": 127, "symmetry": "B3g", "relative_intensity": null, "raman_active": true, "kinetic_energy": "Te 58%, In 42%", "motion": "stretches In–Te"}, {"frequency_cm-1": 128, "symmetry": "B2g", "relative_intensity": null, "raman_active": true, "kinetic_energy": "Te 58%, In 42%", "motion": "stretches In–Te"}, {"frequency_cm-1": 133, "symmetry": "B2u (∥ b)", "relative_intensity": 66, "raman_active": false, "kinetic_energy": "Te 53%, In 47%", "motion": "stretches In–Te"}, {"frequency_cm-1": 134, "symmetry": "B3u (∥ a)", "relative_intensity": 41, "raman_active": false, "kinetic_energy": "In 63%, Te 37%", "motion": "stretches In–Te"}, {"frequency_cm-1": 141, "symmetry": "Ag", "relative_intensity": null, "raman_active": true, "kinetic_energy": "In 62%, Te 38%", "motion": "stretches In–Te"}, {"frequency_cm-1": 142, "symmetry": "B3g", "relative_intensity": null, "raman_active": true, "kinetic_energy": "Te 56%, In 44%", "motion": "stretches In–Te"}, {"frequency_cm-1": 142, "symmetry": "B1u (∥ c)", "relative_intensity": 66, "raman_active": false, "kinetic_energy": "Te 55%, In 45%", "motion": "stretches In–Te"}, {"frequency_cm-1": 142, "symmetry": "B2g", "relative_intensity": null, "raman_active": true, "kinetic_energy": "Te 56%, In 44%", "motion": "stretches In–Te"}, {"frequency_cm-1": 143, "symmetry": "Au", "relative_intensity": null, "raman_active": false, "kinetic_energy": "Te 55%, In 45%", "motion": "stretches In–Te"}, {"frequency_cm-1": 143, "symmetry": "B2u (∥ b)", "relative_intensity": 8, "raman_active": false, "kinetic_energy": "In 66%, Te 34%", "motion": "stretches In–Te"}, {"frequency_cm-1": 145, "symmetry": "B1g", "relative_intensity": null, "raman_active": true, "kinetic_energy": "In 54%, Te 46%", "motion": "stretches In–Te"}, {"frequency_cm-1": 147, "symmetry": "Ag", "relative_intensity": null, "raman_active": true, "kinetic_energy": "In 66%, Te 34%", "motion": "stretches In–Te"}, {"frequency_cm-1": 150, "symmetry": "B1g", "relative_intensity": null, "raman_active": true, "kinetic_energy": "In 64%, Te 36%", "motion": "stretches In–Te"}, {"frequency_cm-1": 154, "symmetry": "B3u (∥ a)", "relative_intensity": 20, "raman_active": false, "kinetic_energy": "In 56%, Te 44%", "motion": "stretches In–Te"}, {"frequency_cm-1": 158, "symmetry": "Ag", "relative_intensity": null, "raman_active": true, "kinetic_energy": "In 68%, Te 32%", "motion": "stretches In–Te"}, {"frequency_cm-1": 163, "symmetry": "B3u (∥ a)", "relative_intensity": 15, "raman_active": false, "kinetic_energy": "In 74%, Te 26%", "motion": "stretches In–Te"}, {"frequency_cm-1": 164, "symmetry": "B1g", "relative_intensity": null, "raman_active": true, "kinetic_energy": "In 69%, Te 31%", "motion": "stretches In–Te"}, {"frequency_cm-1": 170, "symmetry": "B2u (∥ b)", "relative_intensity": 5, "raman_active": false, "kinetic_energy": "In 71%, Te 29%", "motion": "stretches In–Te"}, {"frequency_cm-1": 203, "symmetry": "B1g", "relative_intensity": null, "raman_active": true, "kinetic_energy": "In 95%"}, {"frequency_cm-1": 203, "symmetry": "B2u (∥ b)", "relative_intensity": 8, "raman_active": false, "kinetic_energy": "In 96%"}, {"frequency_cm-1": 204, "symmetry": "Ag", "relative_intensity": null, "raman_active": true, "kinetic_energy": "In 97%"}, {"frequency_cm-1": 205, "symmetry": "B3u (∥ a)", "relative_intensity": 8, "raman_active": false, "kinetic_energy": "In 96%"}]}, "structure": {"cell": {"a": 12.838, "b": 15.713, "c": 4.454}, "sites": [["In", "4g", 0.0257, 0.1852, 0], ["In", "4g", 0.1063, 0.4292, 0], ["In", "4g", 0.1456, 0.0375, 0], ["In", "4g", 0.1554, 0.7145, 0], ["Te", "4g", 0.3525, 0.4241, 0], ["Te", "4g", 0.3598, 0.0961, 0], ["Te", "4g", 0.3628, 0.7758, 0]], "relaxed_in": "r²SCAN+rVV10", "starting_structure": "a measured one from the Crystallography Open Database"}, "ground_state": {"method": "r²SCAN+rVV10", "program": "dft", "energy_above_hull_meV_per_atom": 0, "magnetic_order": "none"}, "notes_on_the_results": {"notes": ["The second strongest line, at 125 cm⁻¹, is 99% as strong as the strongest, so a small error could make them change places.", "The Born charges, as means over directions and each element's atoms, are 2.56 for In and −3.42 for Te. A line's dipole needn't follow from the mean Born charges, since their principal values run from 0.82 to 3.16 for In.", "The remaining notes are on the crystal's structure and ground state.", "The ground state's band edges weren't searched for again with spin–orbit coupling, so its gap with that may be too wide.", "In r²SCAN+rVV10, a gap as narrow as this crystal's is often half the real one, or less."]}, "run_times": {"this_property": ["r²SCAN+rVV10 finite-difference Γ-point phonons with their ground state (28 atoms, 60 k-points): 18 min on 16 vCPUs (Intel Xeon).", "r²SCAN DFPT permittivity and Born charges with their ground state (28 atoms, 60 k-points, further k-points of its own for the field's response): 7.4 min on 16 vCPUs (AMD EPYC).", "Together these used 6.8 vCPU-hours."]}}